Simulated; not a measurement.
{"material": "amorphous SiO₂/largely crystalline HfO₂ with an oxide layer of 50% In and 50% Ti", "family": "dipole layers between amorphous silica and largely crystalline hafnia", "design": {"dopant": "In", "codopant": "Ti", "share": 50}, "added_cations_1e14_per_cm2": {"In": 3.63, "Ti": 3.63}, "method": "Learned potentials made this structure. NEP89 quenched the two films, and PET-MAD relaxed them, and then, with every mass set to 25 u, melted the middle of the stack at 5000 K, held it at 3200 K for 4.5 ps, cooled it to 1400 K in 9 ps and then to 100 K, and relaxed it. r²SCAN at 500 eV (PAW, Γ point, dipole correction) then relaxed it for up to 12 steps, towards 0.12 eV/Å. Atoms tagged 0 stayed where the potentials put them, and those tagged 2 moved as one body. The undoped stacks' and crystalline oxides' values were calculated beforehand in the DFT code, with the same PAW files. A threshold shift is the vacuum step of a blank, which is the same stack with a layer of HfO₂, less this stack's.", "check_against_measurements": "This method missed its check: for six elements, differences between mean shifts were 0.32 V off, where 0.25 was allowed and predicting no change gives 0.44. That supports a large change's direction, and not its size. The other quantities are unchecked. No measured shift was compared for In. Measured with Ti alone, in other stacks: about +0.25 V for 1 nm of its oxide (Maeng et al., Applied Physics Letters 96, 082905, 2010).", "limits": "There is no silicon channel, gate metal or fixed charge, and the layer was put at the interface by hand. The potentials have no explicit long-range electrostatics. PET-MAD's energies favour large dipoles more than r²SCAN's do, so it probably exaggerates differences between layers. The slab's free faces can set its gap. The melt's height is fixed by an assumed volume for each oxide, which the added thickness mostly repeats.", "note": "This is one small glass. Its step scatters from glass to glass by 0.6 to 1.2 V, depending on the layer, so only the mean of many is a prediction. A state's shares are as the DFT code divides it among the atoms, and another division would give other shares.", "zero_of_the_shifts": "The blank only adds HfO₂ to HfO₂, which should shift nothing, yet its vacuum step lies 0.26 ± 0.05 V from that of the stack with no layer, for an unknown cause. So the zero of these shifts is unsure by about that much, and those from the blank were mostly more negative than the measured ones. This layer's mean shift is negative from the blank and positive from the stack with no layer, so the calculation doesn't show which way it moves a threshold.", "threshold_shift_of_all_cells_V": {"mean": -0.048, "standard_error": 0.059, "cells": 126, "mean_from_the_stack_with_no_layer": 0.223}, "r2SCAN": {"vacuum_step_hafnia_less_silica_eV": -1.087, "slab_gap_eV": 2.674, "highest_filled_state_shares": {"O": 0.95, "Si": 0.0, "Hf": 0.05, "In": 0.0, "Ti": 0.0}, "lowest_empty_state_shares": {"O": 0.19, "Si": 0.01, "Hf": 0.01, "In": 0.01, "Ti": 0.79}, "threshold_shift_V": -0.771, "largest_force_left_eV_per_angstrom": 0.119, "dopants": {"In": {"effective_coordination_number": 4.75, "oxygen_bond_angstrom": 2.126, "share_of_its_oxygens_on_Si": 0.18, "share_of_its_oxygens_on_Hf": 0.82}, "Ti": {"effective_coordination_number": 4.25, "oxygen_bond_angstrom": 1.884, "share_of_its_oxygens_on_Si": 0.35, "share_of_its_oxygens_on_Hf": 0.65}}, "Si_O_Si_bridges": 44, "oxygens_on_one_Si": 8, "O_O_bonds": 0}, "structure_from_the_learned_potentials": {"cell_angstrom": [10.5, 10.5, 29.0], "elements": "O O Si O Si O O O O O Si Si O O O O O O O Si O O Si O O O O O Si O O O O Si O Si O Si O O Si O O O Si O O O Si O Si Si Si Si Si O O O O O O O O O Si Si Si Si O Si O Si Hf O O O Hf Hf O O O O O O Hf Hf O O O O O O O O O O O O O O O Hf Hf O O Hf Hf O O Hf Hf O O O Hf O O Hf Hf Hf O Hf O O O O O Hf O O Hf Hf O Hf O O O O Hf Hf O O Hf Hf O O In O Ti Ti O O In In Ti O Ti O O O O O O O O In", "tags": "0001001101111000001110110011010100000101011001001011111111001111100000001122122121212221211112212222221121111222212211221121211222112111121211121111111111111111111111", "positions_angstrom": [[3.497, 2.172, 6.233], [4.709, 10.22, 8.56], [0.591, 2.062, 8.594], [7.329, 2.558, 9.193], [2.102, 1.363, 6.243], [1.678, 7.81, 5.135], [0.796, 1.867, 10.17], [4.38, 2.199, 13.342], [9.574, 1.588, 8.251], [8.331, 0.725, 10.631], [7.171, 4.099, 9.645], [9.633, 5.091, 11.241], [6.256, 4.783, 10.837], [1.025, 2.388, 5.577], [9.637, 4.157, 6.326], [4.038, 8.484, 5.787], [7.383, 0.137, 8.202], [5.687, 0.768, 6.393], [3.217, 5.764, 10.331], [5.805, 6.201, 11.506], [10.095, 6.378, 10.39], [10.448, 8.305, 8.868], [4.565, 1.01, 9.557], [8.667, 4.342, 10.197], [1.365, 6.654, 7.515], [8.922, 6.267, 7.946], [8.022, 7.921, 9.868], [2.424, 8.045, 9.758], [2.509, 8.99, 5.893], [6.82, 9.541, 11.8], [2.26, 10.498, 5.368], [3.135, 0.801, 10.284], [4.19, 7.248, 8.163], [8.236, 1.189, 9.07], [9.948, 6.637, 5.6], [6.011, 10.142, 7.534], [7.526, 5.428, 5.906], [3.78, 7.143, 9.699], [5.747, 3.474, 6.307], [3.134, 3.784, 11.783], [4.978, 2.168, 6.847], [0.398, 4.185, 11.703], [9.815, 3.058, 14.044], [4.911, 2.234, 8.49], [9.001, 5.64, 6.454], [7.074, 7.018, 12.174], [5.216, 6.1, 6.267], [1.629, 1.094, 7.791], [1.726, 0.904, 11.079], [0.963, 3.523, 7.954], [3.174, 5.384, 11.914], [9.338, 7.193, 9.213], [6.972, 0.646, 11.587], [2.92, 2.748, 12.994], [7.793, 8.316, 11.432], [5.178, 7.356, 10.513], [4.626, 5.862, 12.562], [1.964, 1.54, 12.532], [6.573, 4.87, 8.36], [2.074, 9.091, 7.445], [9.734, 0.291, 13.462], [5.656, 1.109, 10.763], [0.906, 10.03, 11.436], [5.589, 0.237, 15.441], [10.42, 9.553, 12.637], [6.244, 4.941, 6.753], [4.938, 7.596, 6.795], [1.471, 7.997, 8.441], [6.199, 8.6, 7.067], [1.042, 6.544, 5.916], [1.518, 5.007, 5.632], [0.704, 3.779, 6.352], [2.997, 0.963, 19.826], [8.808, 0.938, 15.807], [6.384, 6.378, 22.05], [9.884, 3.855, 21.86], [6.247, 9.308, 19.343], [8.134, 5.263, 22.342], [8.13, 9.142, 23.796], [9.565, 7.624, 19.12], [6.384, 3.854, 21.858], [7.429, 9.66, 17.712], [2.884, 6.377, 22.052], [9.712, 2.269, 18.478], [4.633, 5.264, 22.342], [1.132, 0.015, 22.328], [8.137, 6.703, 23.862], [3.342, 4.43, 17.81], [9.883, 1.134, 22.042], [4.689, 5.125, 20.226], [4.253, 2.583, 19.8], [6.697, 7.44, 19.215], [3.706, 1.978, 16.057], [4.631, 9.143, 23.8], [4.634, 6.702, 23.865], [1.195, 5.033, 20.259], [6.381, 9.106, 21.846], [4.632, 3.889, 23.811], [9.884, 6.38, 22.04], [4.631, 1.447, 23.857], [9.884, 9.109, 21.844], [6.384, 7.852, 23.433], [0.257, 6.004, 16.676], [0.534, 7.937, 16.417], [2.884, 9.104, 21.846], [5.389, 2.196, 14.98], [10.172, 3.763, 19.732], [1.139, 10.441, 20.225], [8.109, 10.244, 20.116], [1.132, 5.263, 22.341], [9.884, 7.851, 23.427], [1.134, 3.889, 23.813], [1.133, 1.446, 23.859], [1.256, 0.398, 15.807], [2.884, 7.852, 23.433], [2.882, 1.13, 22.041], [10.132, 10.295, 17.781], [8.178, 6.253, 18.591], [9.883, 2.596, 23.44], [6.383, 2.596, 23.438], [10.382, 5.778, 14.724], [9.901, 9.439, 19.649], [8.132, 3.889, 23.814], [9.07, 5.417, 12.73], [2.882, 3.853, 21.857], [4.631, 10.357, 20.178], [2.616, 0.451, 17.982], [4.632, 0.014, 22.326], [1.128, 6.702, 23.862], [6.383, 1.13, 22.044], [3.686, 10.322, 16.307], [0.924, 1.545, 17.459], [8.133, 1.447, 23.861], [10.2, 9.63, 15.696], [2.2, 5.773, 15.902], [8.633, 6.226, 16.599], [1.166, 3.36, 16.639], [1.132, 9.142, 23.799], [2.979, 4.199, 19.716], [8.133, 0.017, 22.327], [8.369, 8.679, 15.017], [2.031, 6.051, 12.867], [6.157, 3.732, 19.661], [2.883, 2.596, 23.436], [0.613, 8.757, 13.876], [6.451, 6.585, 15.246], [6.487, 8.823, 16.026], [6.71, 2.133, 18.753], [0.399, 4.423, 13.524], [2.853, 3.992, 16.163], [8.125, 4.721, 20.082], [10.026, 5.087, 18.316], [2.148, 7.384, 14.509], [8.432, 6.701, 14.333], [6.405, 4.884, 16.045], [2.103, 3.596, 14.131], [8.714, 1.682, 14.159], [4.787, 4.23, 15.536], [4.916, 9.249, 17.562], [6.539, 4.865, 17.9], [1.582, 2.575, 19.38], [7.194, 1.445, 12.997], [7.148, 3.301, 15.306], [9.25, 8.554, 12.094], [3.391, 8.84, 15.096], [8.139, 1.089, 17.822]]}, "structure_after_r2SCAN": {"cell_angstrom": [10.5, 10.5, 29.0], "elements": "O O Si O Si O O O O O Si Si O O O O O O O Si O O Si O O O O O Si O O O O Si O Si O Si O O Si O O O Si O O O Si O Si Si Si Si Si O O O O O O O O O Si Si Si Si O Si O Si Hf O O O Hf Hf O O O O O O Hf Hf O O O O O O O O O O O O O O O Hf Hf O O Hf Hf O O Hf Hf O O O Hf O O Hf Hf Hf O Hf O O O O O Hf O O Hf Hf O Hf O O O O Hf Hf O O Hf Hf O O In O Ti Ti O O In In Ti O Ti O O O O O O O O In", "tags": "0001001101111000001110110011010100000101011001001011111111001111100000001122122121212221211112212222221121111222212211221121211222112111121211121111111111111111111111", "positions_angstrom": [[3.497, 2.172, 6.233], [4.709, 10.22, 8.56], [0.591, 2.062, 8.594], [7.329, 2.546, 9.182], [2.102, 1.363, 6.243], [1.678, 7.81, 5.135], [0.809, 1.808, 10.156], [4.531, 1.839, 13.202], [9.574, 1.588, 8.251], [8.371, 0.694, 10.614], [7.211, 4.086, 9.623], [9.775, 4.974, 11.165], [6.301, 4.713, 10.832], [1.025, 2.388, 5.577], [9.637, 4.157, 6.326], [4.038, 8.484, 5.787], [7.383, 0.137, 8.202], [5.687, 0.768, 6.393], [3.253, 5.63, 10.286], [5.84, 6.121, 11.509], [10.2, 6.294, 10.34], [10.448, 8.305, 8.868], [4.606, 1.002, 9.561], [8.722, 4.308, 10.149], [1.365, 6.654, 7.515], [8.922, 6.267, 7.946], [8.031, 7.781, 9.866], [2.422, 7.946, 9.761], [2.509, 8.99, 5.893], [6.879, 9.415, 11.746], [2.26, 10.498, 5.368], [3.176, 0.787, 10.264], [4.19, 7.248, 8.163], [8.236, 1.189, 9.07], [9.948, 6.637, 5.6], [6.011, 10.142, 7.534], [7.526, 5.428, 5.906], [3.781, 7.05, 9.694], [5.747, 3.474, 6.307], [3.321, 3.553, 11.709], [4.978, 2.168, 6.847], [0.53, 4.03, 11.563], [10.05, 2.75, 13.926], [4.911, 2.234, 8.49], [9.001, 5.64, 6.454], [7.123, 6.892, 12.176], [5.216, 6.1, 6.267], [1.629, 1.094, 7.791], [1.746, 0.815, 11.018], [0.963, 3.523, 7.954], [3.273, 5.155, 11.842], [9.384, 7.144, 9.219], [7.035, 0.518, 11.571], [3.11, 2.492, 12.916], [7.845, 8.176, 11.433], [5.163, 7.268, 10.537], [4.663, 5.712, 12.54], [2.008, 1.398, 12.489], [6.573, 4.87, 8.36], [2.074, 9.091, 7.445], [9.903, -0.01, 13.464], [5.726, 1.025, 10.748], [0.958, 9.917, 11.298], [5.885, -0.303, 15.213], [10.561, 9.328, 12.517], [6.244, 4.941, 6.753], [4.938, 7.596, 6.795], [1.471, 7.997, 8.441], [6.199, 8.6, 7.067], [1.042, 6.544, 5.916], [1.518, 5.007, 5.632], [0.704, 3.779, 6.352], [3.475, 0.184, 19.752], [9.285, 0.582, 15.805], [6.866, 5.482, 21.965], [10.366, 2.959, 21.775], [6.7, 8.622, 19.186], [8.616, 4.367, 22.257], [8.611, 8.246, 23.71], [10.182, 6.845, 18.665], [6.866, 2.958, 21.773], [7.811, 9.025, 17.56], [3.365, 5.482, 21.966], [10.164, 1.554, 18.488], [5.115, 4.368, 22.257], [1.614, -0.881, 22.242], [8.619, 5.807, 23.777], [3.778, 3.778, 17.742], [10.365, 0.239, 21.957], [5.16, 4.298, 20.157], [4.721, 1.798, 19.679], [7.199, 6.756, 19.12], [4.052, 1.408, 15.907], [5.113, 8.247, 23.714], [5.115, 5.806, 23.78], [1.662, 4.265, 20.164], [6.862, 8.21, 21.761], [5.114, 2.993, 23.726], [10.366, 5.484, 21.955], [5.113, 0.551, 23.771], [10.366, 8.213, 21.759], [6.866, 6.957, 23.347], [0.519, 5.693, 16.766], [0.857, 7.559, 16.13], [3.365, 8.208, 21.76], [5.668, 1.66, 14.765], [10.597, 3.077, 19.643], [1.608, 9.59, 20.108], [8.613, 9.374, 20.009], [1.614, 4.367, 22.256], [10.366, 6.955, 23.342], [1.616, 2.993, 23.728], [1.615, 0.551, 23.773], [1.701, -0.195, 15.737], [3.365, 6.956, 23.348], [3.364, 0.234, 21.955], [10.521, 9.634, 17.693], [8.531, 5.46, 18.508], [10.365, 1.7, 23.355], [6.865, 1.7, 23.353], [10.689, 5.386, 14.721], [10.408, 8.622, 19.488], [8.614, 2.993, 23.729], [9.266, 5.212, 12.687], [3.363, 2.958, 21.772], [5.09, 9.555, 20.095], [3.069, -0.258, 17.902], [5.113, -0.882, 22.241], [1.61, 5.806, 23.777], [6.865, 0.234, 21.959], [4.011, 9.764, 16.141], [1.364, 0.844, 17.468], [8.615, 0.551, 23.775], [10.503, 9.276, 15.444], [2.397, 5.262, 16.058], [8.91, 5.597, 16.531], [1.602, 2.606, 16.61], [1.614, 8.246, 23.713], [3.432, 3.416, 19.613], [8.615, -0.879, 22.242], [8.643, 8.234, 14.936], [2.1, 5.704, 12.835], [6.6, 2.912, 19.614], [3.365, 1.7, 23.351], [0.844, 8.454, 13.643], [6.753, 5.986, 15.196], [6.759, 8.306, 15.882], [7.141, 1.279, 18.786], [0.642, 4.163, 13.41], [3.112, 3.451, 16.121], [8.582, 3.945, 20.019], [10.398, 4.35, 18.175], [2.284, 6.938, 14.537], [8.718, 6.259, 14.382], [6.729, 4.293, 15.977], [2.359, 3.341, 14.092], [8.91, 1.459, 14.225], [5.138, 3.668, 15.45], [5.292, 8.641, 17.403], [6.975, 4.11, 17.844], [2.055, 1.796, 19.335], [7.295, 1.21, 13.032], [7.497, 2.705, 15.215], [9.334, 8.41, 11.988], [3.722, 8.26, 14.954], [8.616, 0.392, 17.795]]}, "run_times": ["melt and quench of 2 cells with the learned potential PET-MAD, 64 runs (166 atoms): 2,006 to 6,057 s each on 4 vCPUs (AMD EPYC, Intel Xeon).", "r²SCAN relaxation, 127 runs (166 atoms): 87 to 971 s each on 16 vCPUs (AMD EPYC, Intel Xeon).", "HSE06 single point, 4 runs (166 atoms): 554 to 1,938 s each on 16 vCPUs (AMD EPYC, Intel Xeon)."]}